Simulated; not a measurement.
{"material": "amorphous La₀.₈Ti₀.₂O₁.₆ on 4H-SiC", "family": "amorphous insulators on GaN and silicon carbide", "design": {"channel": "4H-SiC", "host": "La", "guest": "Ti", "share": 0.2, "nitrogen": 0}, "what": "one periodic stack of amorphous La₀.₈Ti₀.₂O₁.₆ and 4H-SiC(0001), with two interfaces", "formula": "La28Ti7C120H24O68Si120", "method": "Quenched from the melt with the learned potential PET-MAD, and partly relaxed in r²SCAN with the channel's inner planes held. The barriers use this stack's line-up, HSE06 edges for the channel, and dielectric-dependent PBE0 edges for the vibrating glass. The channel is two mirrored halves, whose backs are capped with hydrogen and face each other across a gap.", "check_against_measurements": {"summary": "Barriers for holes were compared with 18 photoemission values from three groups, mostly of simple oxides on GaN. A change of insulator within one group's values was 0.63 eV off, against 1.03 eV for predicting no change, but among the metal oxides alone it was hardly better than predicting no change. Barriers for electrons failed the same check (1.6 eV off, no better than no change), and oxynitrides, the interface's own dipole and the other properties are unchecked.", "properties": {"barrier for holes": {"bar": "missed, with an error in a change of 0.63 eV, where 0.5 was allowed and predicting no change gives 1.03", "least_change_taken_as_resolved": "0.65 eV"}}, "failed": {"barrier for electrons": "an error in a change of 1.63 eV, against a bar of 0.50 and 1.60 for predicting no change"}}, "known_limit": "Against 12 measured cases on GaN and SiC, ten of this method's conduction edges were within about 0.8 eV, as often high as low. MgO's was about 3 eV too low, and that of an oxide of Al and Ti 1.5 eV too high. So a change in the barrier for electrons between insulators was no better than predicting none.", "caveats": ["By our own rule, a cell is partly crystallised if its cations' strongest Bragg peak is over half a perfect crystal's. Glassy ones have 0.15 to 0.4 of it, and some lie between.", "The hybrid's gaps of these glasses can miss those of real films by about 2 eV either way. Silica's is 9.9 eV against a measured 8.9 (Afanas'ev and Stesmans, 2000), and MgO's barriers on GaN are 2.3 eV for holes and 0.1 for electrons, against a measured 1.2 and 2.8 (Supardan and colleagues, 2019)."], "quench_ps": 13.8, "partly_crystallised": false, "strongest_bragg_peak_of_the_cations": 0.472, "barriers_ev": {"electrons": 0.403, "holes": 1.915}, "r2scan_gap_at_one_k_point_ev": 1.135, "largest_force_left_ev_angstrom": 0.255, "structure_from_learned_potential": {"lattice_angstrom": [[9.228, 5.328, 0.0], [-9.228, 5.328, 0.0], [0.0, 0.0, 46.229]], "sites_fractional": [["Si", 0.9973, 0.4972, 0.5936], ["Si", 0.17, 0.8372, 0.5932], ["Si", 0.9973, 0.0002, 0.5924], ["Si", 0.164, 0.3323, 0.5938], ["Si", 0.3269, 0.663, 0.5926], ["Si", 0.3329, 0.1674, 0.5927], ["Si", 0.4982, 0.5021, 0.5948], ["Si", 0.6693, 0.8339, 0.5929], ["Si", 0.5064, 0.997, 0.5926], ["Si", 0.6643, 0.3306, 0.5939], ["Si", 0.8349, 0.668, 0.5931], ["Si", 0.8336, 0.1677, 0.5906], ["C", 0.1627, 0.6663, 0.5792], ["C", 0.3383, 0.0016, 0.5795], ["C", 0.165, 0.1658, 0.5793], ["C", 0.3313, 0.4982, 0.5797], ["C", 0.4998, 0.8285, 0.5792], ["C", 0.5001, 0.3356, 0.58], ["C", 0.6674, 0.6665, 0.5798], ["C", 0.8318, 0.0, 0.5784], ["C", 0.6667, 0.1673, 0.5786], ["C", 0.8311, 0.4991, 0.5801], ["C", 0.0008, 0.8344, 0.5793], ["C", 0.0004, 0.3343, 0.5787], ["Si", 0.1657, 0.6665, 0.5386], ["Si", 0.3343, 0.0002, 0.5386], ["Si", 0.1664, 0.1667, 0.5385], ["Si", 0.3331, 0.4994, 0.5388], ["Si", 0.4999, 0.8322, 0.5384], ["Si", 0.5001, 0.334, 0.5389], ["Si", 0.6665, 0.6662, 0.5387], ["Si", 0.8329, 0.0001, 0.5379], ["Si", 0.6668, 0.167, 0.5381], ["Si", 0.8328, 0.5, 0.5389], ["Si", 0.0001, 0.8333, 0.5385], ["Si", 0.0001, 0.3335, 0.5382], ["C", 0.1667, 0.5, 0.5248], ["C", 0.3333, 0.8333, 0.5248], ["C", 0.1667, 1.0, 0.5248], ["C", 0.3333, 0.3333, 0.5248], ["C", 0.5, 0.6667, 0.5248], ["C", 0.5, 0.1667, 0.5248], ["C", 0.6667, 0.5, 0.5248], ["C", 0.8333, 0.8333, 0.5248], ["C", 0.6667, 1.0, 0.5248], ["C", 0.8333, 0.3333, 0.5248], ["C", 0.0, 0.6667, 0.5248], ["C", 0.0, 0.1667, 0.5248], ["Si", 0.1667, 0.5, 0.4839], ["Si", 0.3333, 0.8333, 0.4839], ["Si", 0.1667, 1.0, 0.4839], ["Si", 0.3333, 0.3333, 0.4839], ["Si", 0.5, 0.6667, 0.4839], ["Si", 0.5, 0.1667, 0.4839], ["Si", 0.6667, 0.5, 0.4839], ["Si", 0.8333, 0.8333, 0.4839], ["Si", 0.6667, 1.0, 0.4839], ["Si", 0.8333, 0.3333, 0.4839], ["Si", 0.0, 0.6667, 0.4839], ["Si", 0.0, 0.1667, 0.4839], ["C", 0.1667, 0.6667, 0.4702], ["C", 0.3333, 0.0, 0.4702], ["C", 0.1667, 0.1667, 0.4702], ["C", 0.3333, 0.5, 0.4702], ["C", 0.5, 0.8333, 0.4702], ["C", 0.5, 0.3333, 0.4702], ["C", 0.6667, 0.6667, 0.4702], ["C", 0.8333, 0.0, 0.4702], ["C", 0.6667, 0.1667, 0.4702], ["C", 0.8333, 0.5, 0.4702], ["C", 0.0, 0.8333, 0.4702], ["C", 0.0, 0.3333, 0.4702], ["Si", 0.1667, 0.6667, 0.4294], ["Si", 0.3333, 0.0, 0.4294], ["Si", 0.1667, 0.1667, 0.4294], ["Si", 0.3333, 0.5, 0.4294], ["Si", 0.5, 0.8333, 0.4294], ["Si", 0.5, 0.3333, 0.4294], ["Si", 0.6667, 0.6667, 0.4294], ["Si", 0.8333, 0.0, 0.4294], ["Si", 0.6667, 0.1667, 0.4294], ["Si", 0.8333, 0.5, 0.4294], ["Si", 0.0, 0.8333, 0.4294], ["Si", 0.0, 0.3333, 0.4294], ["C", 1.0, 0.5, 0.4159], ["C", 0.1667, 0.8333, 0.4159], ["C", 0.0, 0.0, 0.4159], ["C", 0.1667, 0.3333, 0.4159], ["C", 0.3333, 0.6667, 0.4159], ["C", 0.3333, 0.1667, 0.4159], ["C", 0.5, 0.5, 0.4159], ["C", 0.6667, 0.8333, 0.4159], ["C", 0.5, 1.0, 0.4159], ["C", 0.6667, 0.3333, 0.4159], ["C", 0.8333, 0.6667, 0.4159], ["C", 0.8333, 0.1667, 0.4159], ["Si", 1.0, 0.5, 0.3749], ["Si", 0.1667, 0.8333, 0.3749], ["Si", 0.0, 0.0, 0.3749], ["Si", 0.1667, 0.3333, 0.3749], ["Si", 0.3333, 0.6667, 0.3749], ["Si", 0.3333, 0.1667, 0.3749], ["Si", 0.5, 0.5, 0.3749], ["Si", 0.6667, 0.8333, 0.3749], ["Si", 0.5, 1.0, 0.3749], ["Si", 0.6667, 0.3333, 0.3749], ["Si", 0.8333, 0.6667, 0.3749], ["Si", 0.8333, 0.1667, 0.3749], ["C", 0.1667, 0.6667, 0.3613], ["C", 0.3333, 0.0, 0.3613], ["C", 0.1667, 0.1667, 0.3613], ["C", 0.3333, 0.5, 0.3613], ["C", 0.5, 0.8333, 0.3613], ["C", 0.5, 0.3333, 0.3613], ["C", 0.6667, 0.6667, 0.3613], ["C", 0.8333, 0.0, 0.3613], ["C", 0.6667, 0.1667, 0.3613], ["C", 0.8333, 0.5, 0.3613], ["C", 0.0, 0.8333, 0.3613], ["C", 0.0, 0.3333, 0.3613], ["H", 0.1667, 0.6667, 0.3381], ["H", 0.3333, 0.0, 0.3381], ["H", 0.1667, 0.1667, 0.3381], ["H", 0.3333, 0.5, 0.3381], ["H", 0.5, 0.8333, 0.3381], ["H", 0.5, 0.3333, 0.3381], ["H", 0.6667, 0.6667, 0.3381], ["H", 0.8333, 0.0, 0.3381], ["H", 0.6667, 0.1667, 0.3381], ["H", 0.8333, 0.5, 0.3381], ["H", 0.0, 0.8333, 0.3381], ["H", 0.0, 0.3333, 0.3381], ["Si", 0.9975, 0.4992, 0.0], ["Si", 0.1658, 0.8355, 0.9999], ["Si", 0.999, 0.0013, 0.9994], ["Si", 0.1575, 0.3308, 0.9999], ["Si", 0.3331, 0.6658, 0.9976], ["Si", 0.3319, 0.1748, 0.0007], ["Si", 0.4999, 0.5013, 0.0008], ["Si", 0.6693, 0.8332, 0.9991], ["Si", 0.4933, 0.0034, 0.9979], ["Si", 0.6666, 0.334, 0.0], ["Si", 0.8347, 0.6678, 0.0008], ["Si", 0.8257, 0.1586, 0.0004], ["C", 0.1669, 0.6671, 0.0124], ["C", 0.3302, 0.0037, 0.0132], ["C", 0.1628, 0.1677, 0.0138], ["C", 0.3306, 0.4987, 0.0125], ["C", 0.4993, 0.8355, 0.0115], ["C", 0.5018, 0.3364, 0.0139], ["C", 0.6668, 0.6666, 0.0136], ["C", 0.8328, 0.9976, 0.014], ["C", 0.6619, 0.1657, 0.0129], ["C", 0.8325, 0.5004, 0.0138], ["C", 0.9992, 0.8345, 0.0133], ["C", 0.9928, 0.3307, 0.0137], ["Si", 0.1672, 0.6669, 0.0539], ["Si", 0.3329, 0.0005, 0.0542], ["Si", 0.1656, 0.1666, 0.0545], ["Si", 0.3329, 0.5, 0.054], ["Si", 0.4997, 0.8339, 0.0534], ["Si", 0.5005, 0.3339, 0.0547], ["Si", 0.6667, 0.6667, 0.0546], ["Si", 0.8333, 0.9995, 0.0545], ["Si", 0.6655, 0.1663, 0.0542], ["Si", 0.8331, 0.4998, 0.0547], ["Si", 0.9998, 0.8337, 0.0544], ["Si", 0.9987, 0.3328, 0.0544], ["C", 0.1667, 0.5, 0.068], ["C", 0.3333, 0.8333, 0.068], ["C", 0.1667, 1.0, 0.068], ["C", 0.3333, 0.3333, 0.068], ["C", 0.5, 0.6667, 0.068], ["C", 0.5, 0.1667, 0.068], ["C", 0.6667, 0.5, 0.068], ["C", 0.8333, 0.8333, 0.068], ["C", 0.6667, 1.0, 0.068], ["C", 0.8333, 0.3333, 0.068], ["C", 0.0, 0.6667, 0.068], ["C", 0.0, 0.1667, 0.068], ["Si", 0.1667, 0.5, 0.1089], ["Si", 0.3333, 0.8333, 0.1089], ["Si", 0.1667, 1.0, 0.1089], ["Si", 0.3333, 0.3333, 0.1089], ["Si", 0.5, 0.6667, 0.1089], ["Si", 0.5, 0.1667, 0.1089], ["Si", 0.6667, 0.5, 0.1089], ["Si", 0.8333, 0.8333, 0.1089], ["Si", 0.6667, 1.0, 0.1089], ["Si", 0.8333, 0.3333, 0.1089], ["Si", 0.0, 0.6667, 0.1089], ["Si", 0.0, 0.1667, 0.1089], ["C", 0.1667, 0.6667, 0.1226], ["C", 0.3333, 0.0, 0.1226], ["C", 0.1667, 0.1667, 0.1226], ["C", 0.3333, 0.5, 0.1226], ["C", 0.5, 0.8333, 0.1226], ["C", 0.5, 0.3333, 0.1226], ["C", 0.6667, 0.6667, 0.1226], ["C", 0.8333, 0.0, 0.1226], ["C", 0.6667, 0.1667, 0.1226], ["C", 0.8333, 0.5, 0.1226], ["C", 0.0, 0.8333, 0.1226], ["C", 0.0, 0.3333, 0.1226], ["Si", 0.1667, 0.6667, 0.1634], ["Si", 0.3333, 0.0, 0.1634], ["Si", 0.1667, 0.1667, 0.1634], ["Si", 0.3333, 0.5, 0.1634], ["Si", 0.5, 0.8333, 0.1634], ["Si", 0.5, 0.3333, 0.1634], ["Si", 0.6667, 0.6667, 0.1634], ["Si", 0.8333, 0.0, 0.1634], ["Si", 0.6667, 0.1667, 0.1634], ["Si", 0.8333, 0.5, 0.1634], ["Si", 0.0, 0.8333, 0.1634], ["Si", 0.0, 0.3333, 0.1634], ["C", 1.0, 0.5, 0.1769], ["C", 0.1667, 0.8333, 0.1769], ["C", 0.0, 0.0, 0.1769], ["C", 0.1667, 0.3333, 0.1769], ["C", 0.3333, 0.6667, 0.1769], ["C", 0.3333, 0.1667, 0.1769], ["C", 0.5, 0.5, 0.1769], ["C", 0.6667, 0.8333, 0.1769], ["C", 0.5, 1.0, 0.1769], ["C", 0.6667, 0.3333, 0.1769], ["C", 0.8333, 0.6667, 0.1769], ["C", 0.8333, 0.1667, 0.1769], ["Si", 1.0, 0.5, 0.2179], ["Si", 0.1667, 0.8333, 0.2179], ["Si", 0.0, 0.0, 0.2179], ["Si", 0.1667, 0.3333, 0.2179], ["Si", 0.3333, 0.6667, 0.2179], ["Si", 0.3333, 0.1667, 0.2179], ["Si", 0.5, 0.5, 0.2179], ["Si", 0.6667, 0.8333, 0.2179], ["Si", 0.5, 1.0, 0.2179], ["Si", 0.6667, 0.3333, 0.2179], ["Si", 0.8333, 0.6667, 0.2179], ["Si", 0.8333, 0.1667, 0.2179], ["C", 0.1667, 0.6667, 0.2315], ["C", 0.3333, 0.0, 0.2315], ["C", 0.1667, 0.1667, 0.2315], ["C", 0.3333, 0.5, 0.2315], ["C", 0.5, 0.8333, 0.2315], ["C", 0.5, 0.3333, 0.2315], ["C", 0.6667, 0.6667, 0.2315], ["C", 0.8333, 0.0, 0.2315], ["C", 0.6667, 0.1667, 0.2315], ["C", 0.8333, 0.5, 0.2315], ["C", 0.0, 0.8333, 0.2315], ["C", 0.0, 0.3333, 0.2315], ["H", 0.1667, 0.6667, 0.2546], ["H", 0.3333, 0.0, 0.2546], ["H", 0.1667, 0.1667, 0.2546], ["H", 0.3333, 0.5, 0.2546], ["H", 0.5, 0.8333, 0.2546], ["H", 0.5, 0.3333, 0.2546], ["H", 0.6667, 0.6667, 0.2546], ["H", 0.8333, 0.0, 0.2546], ["H", 0.6667, 0.1667, 0.2546], ["H", 0.8333, 0.5, 0.2546], ["H", 0.0, 0.8333, 0.2546], ["H", 0.0, 0.3333, 0.2546], ["O", 0.4762, 0.0082, 0.9625], ["O", 0.5129, 0.5053, 0.9641], ["O", 0.6974, 0.6445, 0.8292], ["La", 0.8221, 0.2674, 0.6618], ["Ti", 0.8358, 0.8217, 0.6525], ["Ti", 0.9283, 0.9855, 0.9264], ["O", 0.4392, 0.3264, 0.8311], ["O", 0.8505, 0.025, 0.7536], ["O", 0.5362, 0.9684, 0.7382], ["O", 0.9936, 0.901, 0.6768], ["O", 0.9863, 0.4841, 0.6285], ["O", 0.7967, 0.2548, 0.7434], ["O", 0.4618, 0.4327, 0.771], ["O", 0.1508, 0.3234, 0.6286], ["O", 0.1308, 0.4961, 0.9078], ["O", 0.3154, 0.4916, 0.8498], ["La", 0.7499, 0.0503, 0.8604], ["O", 0.9907, 0.4982, 0.9646], ["La", 0.2712, 0.6729, 0.8706], ["O", 0.4994, 0.9658, 0.8493], ["O", 0.1619, 0.8402, 0.9643], ["O", 0.033, 0.8279, 0.8077], ["O", 0.1398, 0.2484, 0.8048], ["O", 0.7075, 0.3563, 0.8425], ["La", 0.9952, 0.8318, 0.8584], ["O", 0.6329, 0.4408, 0.7229], ["O", 0.6597, 0.3162, 0.629], ["O", 0.493, 0.1612, 0.7869], ["O", 0.5318, 0.7373, 0.781], ["O", 0.2313, 0.0672, 0.7467], ["O", 0.6122, 0.1916, 0.6866], ["O", 0.9509, 0.3072, 0.8435], ["La", 0.5801, 0.6176, 0.7365], ["O", 0.7608, 0.9489, 0.9075], ["O", 0.1129, 0.2309, 0.7095], ["Ti", 0.7373, 0.0697, 0.7294], ["O", 0.9367, 0.5261, 0.7845], ["La", 0.7878, 0.8482, 0.7969], ["O", 0.6926, 0.7079, 0.6792], ["O", 0.8376, 0.4882, 0.6791], ["O", 0.3693, 0.292, 0.8933], ["Ti", 0.0942, 0.7006, 0.7963], ["La", 0.3279, 0.5052, 0.7987], ["Ti", 0.8688, 0.3994, 0.8627], ["La", 0.5433, 0.5337, 0.8698], ["O", 0.3293, 0.1688, 0.6276], ["Ti", 0.174, 0.4145, 0.7186], ["O", 0.2198, 0.0472, 0.85], ["O", 0.1377, 0.3288, 0.9649], ["O", 0.1579, 0.4595, 0.7569], ["La", 0.159, 0.1733, 0.6618], ["O", 0.7853, 0.0555, 0.6933], ["O", 0.3352, 0.2009, 0.9659], ["O", 0.6877, 0.8375, 0.6285], ["La", 0.0497, 0.6697, 0.9281], ["O", 0.3636, 0.5641, 0.7078], ["O", 0.0424, 0.1655, 0.9105], ["O", 0.1786, 0.8495, 0.6282], ["O", 0.2436, 0.8244, 0.7732], ["La", 0.6424, 0.4287, 0.8], ["O", 0.6724, 0.3487, 0.9636], ["La", 0.4785, 0.7215, 0.6608], ["O", 0.2126, 0.6686, 0.8198], ["Ti", 0.6736, 0.5072, 0.9474], ["La", 0.4807, 0.1923, 0.7307], ["O", 0.773, 0.2594, 0.8903], ["O", 0.7384, 0.046, 0.8078], ["La", 0.6026, 0.4318, 0.6676], ["La", 0.0065, 0.9344, 0.7271], ["O", 0.532, 0.993, 0.6272], ["La", 0.0698, 0.6703, 0.6632], ["O", 0.3389, 0.6589, 0.962], ["La", 0.491, 0.9363, 0.7964], ["La", 0.9352, 0.2642, 0.7876], ["La", 0.157, 0.2373, 0.8589], ["La", 0.4659, 0.1705, 0.8621], ["O", 0.8349, 0.6579, 0.9643], ["O", 0.0116, 0.8867, 0.9102], ["O", 0.916, 0.9847, 0.8455], ["La", 0.289, 0.7525, 0.7287], ["O", 0.8139, 0.729, 0.7543], ["O", 0.6958, 0.5258, 0.9098], ["O", 0.3136, 0.6598, 0.6274], ["O", 0.4548, 0.6575, 0.8991], ["O", 0.8081, 0.134, 0.9656], ["La", 0.2514, 0.1047, 0.7954], ["La", 0.5302, 0.8556, 0.9342], ["O", 0.0669, 0.4729, 0.6989], ["O", 0.5014, 0.5147, 0.63], ["La", 0.3042, 0.4427, 0.9306], ["O", 0.3298, 0.8133, 0.6817], ["O", 0.2738, 0.8422, 0.9062], ["La", 0.4035, 0.0408, 0.6591], ["O", 0.003, 0.0025, 0.9637], ["O", 0.6799, 0.8274, 0.9641], ["O", 0.9775, 0.993, 0.6275], ["La", 0.8799, 0.5115, 0.7297], ["O", 0.8431, 0.6815, 0.6295], ["La", 0.9222, 0.2978, 0.9325], ["O", 0.9838, 0.5958, 0.8712], ["O", 0.0705, 0.7399, 0.7172], ["O", 0.3755, 0.222, 0.6865], ["La", 0.2761, 0.0385, 0.9325]]}, "structure_after_r2scan": {"lattice_angstrom": [[9.228, 5.328, 0.0], [-9.228, 5.328, 0.0], [0.0, 0.0, 46.229]], "sites_fractional": [["Si", 0.9991, 0.5005, 0.5934], ["Si", 0.1723, 0.8383, 0.5935], ["Si", 0.001, 0.0004, 0.5929], ["Si", 0.1641, 0.33, 0.5947], ["Si", 0.3269, 0.6622, 0.5932], ["Si", 0.3342, 0.1674, 0.5929], ["Si", 0.4992, 0.5015, 0.5953], ["Si", 0.6695, 0.8317, 0.5932], ["Si", 0.508, 0.9949, 0.5923], ["Si", 0.6664, 0.3325, 0.5939], ["Si", 0.8364, 0.6685, 0.5934], ["Si", 0.8342, 0.1668, 0.5839], ["C", 0.1646, 0.6672, 0.5793], ["C", 0.3405, 0.0021, 0.5796], ["C", 0.1661, 0.1658, 0.5795], ["C", 0.3309, 0.4969, 0.5804], ["C", 0.5004, 0.8267, 0.5793], ["C", 0.5013, 0.3354, 0.5803], ["C", 0.6685, 0.6659, 0.58], ["C", 0.8336, 0.9991, 0.5787], ["C", 0.6675, 0.1675, 0.5783], ["C", 0.8326, 0.5, 0.5801], ["C", 0.0021, 0.8347, 0.5797], ["C", 0.0013, 0.3346, 0.579], ["Si", 0.166, 0.6671, 0.5387], ["Si", 0.3345, 1.0, 0.5388], ["Si", 0.167, 0.1666, 0.5387], ["Si", 0.3332, 0.4989, 0.5393], ["Si", 0.4993, 0.8309, 0.5386], ["Si", 0.5004, 0.3346, 0.5391], ["Si", 0.6662, 0.6657, 0.539], ["Si", 0.8332, 0.9989, 0.5373], ["Si", 0.6659, 0.1671, 0.5373], ["Si", 0.8329, 0.5007, 0.5389], ["Si", 0.0008, 0.8335, 0.5388], ["Si", 0.0011, 0.3344, 0.5375], ["C", 0.1667, 0.5, 0.5248], ["C", 0.3333, 0.8333, 0.5248], ["C", 0.1667, 1.0, 0.5248], ["C", 0.3333, 0.3333, 0.5248], ["C", 0.5, 0.6667, 0.5248], ["C", 0.5, 0.1667, 0.5248], ["C", 0.6667, 0.5, 0.5248], ["C", 0.8333, 0.8333, 0.5248], ["C", 0.6667, 1.0, 0.5248], ["C", 0.8333, 0.3333, 0.5248], ["C", 0.0, 0.6667, 0.5248], ["C", 0.0, 0.1667, 0.5248], ["Si", 0.1667, 0.5, 0.4839], ["Si", 0.3333, 0.8333, 0.4839], ["Si", 0.1667, 1.0, 0.4839], ["Si", 0.3333, 0.3333, 0.4839], ["Si", 0.5, 0.6667, 0.4839], ["Si", 0.5, 0.1667, 0.4839], ["Si", 0.6667, 0.5, 0.4839], ["Si", 0.8333, 0.8333, 0.4839], ["Si", 0.6667, 1.0, 0.4839], ["Si", 0.8333, 0.3333, 0.4839], ["Si", 0.0, 0.6667, 0.4839], ["Si", 0.0, 0.1667, 0.4839], ["C", 0.1667, 0.6667, 0.4702], ["C", 0.3333, 0.0, 0.4702], ["C", 0.1667, 0.1667, 0.4702], ["C", 0.3333, 0.5, 0.4702], ["C", 0.5, 0.8333, 0.4702], ["C", 0.5, 0.3333, 0.4702], ["C", 0.6667, 0.6667, 0.4702], ["C", 0.8333, 0.0, 0.4702], ["C", 0.6667, 0.1667, 0.4702], ["C", 0.8333, 0.5, 0.4702], ["C", 0.0, 0.8333, 0.4702], ["C", 0.0, 0.3333, 0.4702], ["Si", 0.1667, 0.6667, 0.4294], ["Si", 0.3333, 0.0, 0.4294], ["Si", 0.1667, 0.1667, 0.4294], ["Si", 0.3333, 0.5, 0.4294], ["Si", 0.5, 0.8333, 0.4294], ["Si", 0.5, 0.3333, 0.4294], ["Si", 0.6667, 0.6667, 0.4294], ["Si", 0.8333, 0.0, 0.4294], ["Si", 0.6667, 0.1667, 0.4294], ["Si", 0.8333, 0.5, 0.4294], ["Si", 0.0, 0.8333, 0.4294], ["Si", 0.0, 0.3333, 0.4294], ["C", 1.0, 0.5, 0.4159], ["C", 0.1667, 0.8333, 0.4159], ["C", 0.0, 0.0, 0.4159], ["C", 0.1667, 0.3333, 0.4159], ["C", 0.3333, 0.6667, 0.4159], ["C", 0.3333, 0.1667, 0.4159], ["C", 0.5, 0.5, 0.4159], ["C", 0.6667, 0.8333, 0.4159], ["C", 0.5, 1.0, 0.4159], ["C", 0.6667, 0.3333, 0.4159], ["C", 0.8333, 0.6667, 0.4159], ["C", 0.8333, 0.1667, 0.4159], ["Si", 1.0, 0.5, 0.3749], ["Si", 0.1667, 0.8333, 0.3749], ["Si", 0.0, 0.0, 0.3749], ["Si", 0.1667, 0.3333, 0.3749], ["Si", 0.3333, 0.6667, 0.3749], ["Si", 0.3333, 0.1667, 0.3749], ["Si", 0.5, 0.5, 0.3749], ["Si", 0.6667, 0.8333, 0.3749], ["Si", 0.5, 1.0, 0.3749], ["Si", 0.6667, 0.3333, 0.3749], ["Si", 0.8333, 0.6667, 0.3749], ["Si", 0.8333, 0.1667, 0.3749], ["C", 0.1667, 0.6667, 0.3613], ["C", 0.3333, 0.0, 0.3613], ["C", 0.1667, 0.1667, 0.3613], ["C", 0.3333, 0.5, 0.3613], ["C", 0.5, 0.8333, 0.3613], ["C", 0.5, 0.3333, 0.3613], ["C", 0.6667, 0.6667, 0.3613], ["C", 0.8333, 0.0, 0.3613], ["C", 0.6667, 0.1667, 0.3613], ["C", 0.8333, 0.5, 0.3613], ["C", 0.0, 0.8333, 0.3613], ["C", 0.0, 0.3333, 0.3613], ["H", 0.1667, 0.6667, 0.3381], ["H", 0.3333, 0.0, 0.3381], ["H", 0.1667, 0.1667, 0.3381], ["H", 0.3333, 0.5, 0.3381], ["H", 0.5, 0.8333, 0.3381], ["H", 0.5, 0.3333, 0.3381], ["H", 0.6667, 0.6667, 0.3381], ["H", 0.8333, 0.0, 0.3381], ["H", 0.6667, 0.1667, 0.3381], ["H", 0.8333, 0.5, 0.3381], ["H", 0.0, 0.8333, 0.3381], ["H", 0.0, 0.3333, 0.3381], ["Si", 0.9973, 0.4975, 0.0], ["Si", 0.168, 0.8376, 1.0], ["Si", 0.9979, 0.0009, 0.9989], ["Si", 0.16, 0.331, 0.0], ["Si", 0.3343, 0.6661, 0.9976], ["Si", 0.3319, 0.1731, 0.0006], ["Si", 0.5016, 0.5009, 0.0014], ["Si", 0.6686, 0.8315, 0.0002], ["Si", 0.4964, 0.0022, 0.9986], ["Si", 0.6664, 0.3331, 0.0006], ["Si", 0.836, 0.6675, 0.001], ["Si", 0.8258, 0.1594, 0.0006], ["C", 0.167, 0.6672, 0.0121], ["C", 0.3326, 0.0039, 0.0133], ["C", 0.163, 0.1665, 0.0135], ["C", 0.332, 0.499, 0.0126], ["C", 0.4995, 0.8345, 0.0122], ["C", 0.501, 0.3348, 0.0142], ["C", 0.6681, 0.6657, 0.0142], ["C", 0.8331, 0.998, 0.014], ["C", 0.6629, 0.1659, 0.0135], ["C", 0.8331, 0.4998, 0.014], ["C", 0.0003, 0.8353, 0.0131], ["C", 0.9947, 0.3306, 0.0137], ["Si", 0.1671, 0.6668, 0.0537], ["Si", 0.3334, 0.0007, 0.0542], ["Si", 0.1654, 0.1662, 0.0543], ["Si", 0.333, 0.4999, 0.054], ["Si", 0.4996, 0.8336, 0.0536], ["Si", 0.5003, 0.3334, 0.0547], ["Si", 0.667, 0.6665, 0.0548], ["Si", 0.8337, 0.9997, 0.0545], ["Si", 0.6655, 0.1663, 0.0543], ["Si", 0.8332, 0.4997, 0.0546], ["Si", 1.0, 0.8339, 0.0543], ["Si", 0.9988, 0.3326, 0.0544], ["C", 0.1667, 0.5, 0.068], ["C", 0.3333, 0.8333, 0.068], ["C", 0.1667, 1.0, 0.068], ["C", 0.3333, 0.3333, 0.068], ["C", 0.5, 0.6667, 0.068], ["C", 0.5, 0.1667, 0.068], ["C", 0.6667, 0.5, 0.068], ["C", 0.8333, 0.8333, 0.068], ["C", 0.6667, 1.0, 0.068], ["C", 0.8333, 0.3333, 0.068], ["C", 0.0, 0.6667, 0.068], ["C", 0.0, 0.1667, 0.068], ["Si", 0.1667, 0.5, 0.1089], ["Si", 0.3333, 0.8333, 0.1089], ["Si", 0.1667, 1.0, 0.1089], ["Si", 0.3333, 0.3333, 0.1089], ["Si", 0.5, 0.6667, 0.1089], ["Si", 0.5, 0.1667, 0.1089], ["Si", 0.6667, 0.5, 0.1089], ["Si", 0.8333, 0.8333, 0.1089], ["Si", 0.6667, 1.0, 0.1089], ["Si", 0.8333, 0.3333, 0.1089], ["Si", 0.0, 0.6667, 0.1089], ["Si", 0.0, 0.1667, 0.1089], ["C", 0.1667, 0.6667, 0.1226], ["C", 0.3333, 0.0, 0.1226], ["C", 0.1667, 0.1667, 0.1226], ["C", 0.3333, 0.5, 0.1226], ["C", 0.5, 0.8333, 0.1226], ["C", 0.5, 0.3333, 0.1226], ["C", 0.6667, 0.6667, 0.1226], ["C", 0.8333, 0.0, 0.1226], ["C", 0.6667, 0.1667, 0.1226], ["C", 0.8333, 0.5, 0.1226], ["C", 0.0, 0.8333, 0.1226], ["C", 0.0, 0.3333, 0.1226], ["Si", 0.1667, 0.6667, 0.1634], ["Si", 0.3333, 0.0, 0.1634], ["Si", 0.1667, 0.1667, 0.1634], ["Si", 0.3333, 0.5, 0.1634], ["Si", 0.5, 0.8333, 0.1634], ["Si", 0.5, 0.3333, 0.1634], ["Si", 0.6667, 0.6667, 0.1634], ["Si", 0.8333, 0.0, 0.1634], ["Si", 0.6667, 0.1667, 0.1634], ["Si", 0.8333, 0.5, 0.1634], ["Si", 0.0, 0.8333, 0.1634], ["Si", 0.0, 0.3333, 0.1634], ["C", 1.0, 0.5, 0.1769], ["C", 0.1667, 0.8333, 0.1769], ["C", 0.0, 0.0, 0.1769], ["C", 0.1667, 0.3333, 0.1769], ["C", 0.3333, 0.6667, 0.1769], ["C", 0.3333, 0.1667, 0.1769], ["C", 0.5, 0.5, 0.1769], ["C", 0.6667, 0.8333, 0.1769], ["C", 0.5, 1.0, 0.1769], ["C", 0.6667, 0.3333, 0.1769], ["C", 0.8333, 0.6667, 0.1769], ["C", 0.8333, 0.1667, 0.1769], ["Si", 1.0, 0.5, 0.2179], ["Si", 0.1667, 0.8333, 0.2179], ["Si", 0.0, 0.0, 0.2179], ["Si", 0.1667, 0.3333, 0.2179], ["Si", 0.3333, 0.6667, 0.2179], ["Si", 0.3333, 0.1667, 0.2179], ["Si", 0.5, 0.5, 0.2179], ["Si", 0.6667, 0.8333, 0.2179], ["Si", 0.5, 1.0, 0.2179], ["Si", 0.6667, 0.3333, 0.2179], ["Si", 0.8333, 0.6667, 0.2179], ["Si", 0.8333, 0.1667, 0.2179], ["C", 0.1667, 0.6667, 0.2315], ["C", 0.3333, 0.0, 0.2315], ["C", 0.1667, 0.1667, 0.2315], ["C", 0.3333, 0.5, 0.2315], ["C", 0.5, 0.8333, 0.2315], ["C", 0.5, 0.3333, 0.2315], ["C", 0.6667, 0.6667, 0.2315], ["C", 0.8333, 0.0, 0.2315], ["C", 0.6667, 0.1667, 0.2315], ["C", 0.8333, 0.5, 0.2315], ["C", 0.0, 0.8333, 0.2315], ["C", 0.0, 0.3333, 0.2315], ["H", 0.1667, 0.6667, 0.2546], ["H", 0.3333, 0.0, 0.2546], ["H", 0.1667, 0.1667, 0.2546], ["H", 0.3333, 0.5, 0.2546], ["H", 0.5, 0.8333, 0.2546], ["H", 0.5, 0.3333, 0.2546], ["H", 0.6667, 0.6667, 0.2546], ["H", 0.8333, 0.0, 0.2546], ["H", 0.6667, 0.1667, 0.2546], ["H", 0.8333, 0.5, 0.2546], ["H", 0.0, 0.8333, 0.2546], ["H", 0.0, 0.3333, 0.2546], ["O", 0.4847, 0.0052, 0.9629], ["O", 0.5179, 0.5041, 0.9649], ["O", 0.7555, 0.6686, 0.8306], ["La", 0.8535, 0.2872, 0.6632], ["Ti", 0.8486, 0.8259, 0.653], ["Ti", 0.9602, 0.9892, 0.9236], ["O", 0.4755, 0.3526, 0.8307], ["O", 0.8834, 0.0255, 0.7514], ["O", 0.5768, 0.9825, 0.738], ["O", 0.0067, 0.9007, 0.6779], ["O", 0.9936, 0.4886, 0.6282], ["O", 0.8272, 0.2622, 0.7444], ["O", 0.4829, 0.4351, 0.7702], ["O", 0.1385, 0.3141, 0.6294], ["O", 0.1502, 0.4924, 0.9086], ["O", 0.3443, 0.5172, 0.8455], ["La", 0.7874, 0.0602, 0.8609], ["O", 0.9883, 0.4902, 0.9644], ["La", 0.2787, 0.6634, 0.8724], ["O", 0.5443, 0.9874, 0.8472], ["O", 0.1721, 0.8509, 0.9645], ["O", 0.0757, 0.8682, 0.7964], ["O", 0.1706, 0.2659, 0.8034], ["O", 0.7374, 0.3695, 0.8419], ["La", 0.034, 0.8365, 0.8563], ["O", 0.6599, 0.4516, 0.7227], ["O", 0.6653, 0.3151, 0.629], ["O", 0.5328, 0.1799, 0.7881], ["O", 0.5791, 0.748, 0.7814], ["O", 0.2798, 0.0338, 0.7458], ["O", 0.6379, 0.202, 0.6865], ["O", 0.9842, 0.3249, 0.8456], ["La", 0.6116, 0.6324, 0.7356], ["O", 0.786, 0.9476, 0.9073], ["O", 0.1626, 0.2486, 0.7118], ["Ti", 0.7788, 0.0834, 0.7288], ["O", 0.9589, 0.5341, 0.7858], ["La", 0.832, 0.8649, 0.7966], ["O", 0.7024, 0.7147, 0.6799], ["O", 0.8613, 0.5028, 0.6795], ["O", 0.3876, 0.2997, 0.8909], ["Ti", 0.1127, 0.7155, 0.7964], ["La", 0.3592, 0.5246, 0.7946], ["Ti", 0.889, 0.4057, 0.8649], ["La", 0.5702, 0.5485, 0.8685], ["O", 0.3285, 0.168, 0.6278], ["Ti", 0.1979, 0.4268, 0.7182], ["O", 0.2589, 0.0626, 0.8451], ["O", 0.1447, 0.3293, 0.9649], ["O", 0.1717, 0.4614, 0.756], ["La", 0.1683, 0.1743, 0.6631], ["O", 0.8359, 0.0877, 0.6922], ["O", 0.334, 0.1947, 0.9655], ["O", 0.6939, 0.8375, 0.6287], ["La", 0.0734, 0.6716, 0.9301], ["O", 0.3858, 0.5885, 0.7096], ["O", 0.0671, 0.1724, 0.9086], ["O", 0.185, 0.8537, 0.6283], ["O", 0.2928, 0.7638, 0.7817], ["La", 0.6793, 0.451, 0.7997], ["O", 0.6691, 0.346, 0.9643], ["La", 0.4875, 0.7235, 0.6602], ["O", 0.1495, 0.7122, 0.8335], ["Ti", 0.6789, 0.5072, 0.9479], ["La", 0.5167, 0.203, 0.7295], ["O", 0.7853, 0.2578, 0.8902], ["O", 0.783, 0.0614, 0.8076], ["La", 0.6249, 0.4437, 0.6673], ["La", 0.0423, 0.9295, 0.7289], ["O", 0.5447, 0.9938, 0.6264], ["La", 0.0969, 0.6766, 0.663], ["O", 0.3412, 0.6612, 0.962], ["La", 0.5431, 0.9631, 0.7953], ["La", 0.9673, 0.2857, 0.7893], ["La", 0.1904, 0.2488, 0.8572], ["La", 0.5003, 0.1833, 0.8598], ["O", 0.8394, 0.6581, 0.9646], ["O", 0.0492, 0.8939, 0.9082], ["O", 0.9566, 0.9977, 0.8457], ["La", 0.3274, 0.7834, 0.73], ["O", 0.8414, 0.7246, 0.7534], ["O", 0.6895, 0.5187, 0.9103], ["O", 0.313, 0.6602, 0.6281], ["O", 0.4685, 0.6512, 0.8996], ["O", 0.8055, 0.1381, 0.9659], ["La", 0.2926, 0.1358, 0.7933], ["La", 0.5436, 0.8515, 0.934], ["O", 0.077, 0.46, 0.696], ["O", 0.5034, 0.5145, 0.6306], ["La", 0.3189, 0.4346, 0.9308], ["O", 0.354, 0.8294, 0.6816], ["O", 0.31, 0.8429, 0.9076], ["La", 0.4258, 0.0551, 0.6579], ["O", 0.9977, 0.002, 0.9629], ["O", 0.6755, 0.8194, 0.9656], ["O", 0.982, 0.9949, 0.6281], ["La", 0.9042, 0.5161, 0.7302], ["O", 0.8454, 0.6808, 0.63], ["La", 0.9391, 0.2907, 0.933], ["O", 0.9855, 0.5896, 0.8799], ["O", 0.0985, 0.7405, 0.7191], ["O", 0.3975, 0.2294, 0.6858], ["La", 0.3172, 0.0432, 0.9325]]}, "definitions": "The barrier for holes is the channel's valence edge less the insulator's, and that for electrons is the insulator's conduction edge less the channel's. By our own rule, the glass's valence edge passes over one filled level for every 20 anions, which in oxides usually puts it 0.2 to 0.7 eV under the highest, and with nitrogen can put it further. Its conduction edge passes over up to as many empty levels that are spread over fewer than ten atoms.", "run_times": ["r²SCAN and HSE06 on the channel's crystal (8 atoms): 8 s on 16 vCPUs (Intel Xeon).", "melt, quench and vibrations of the glass with PET-MAD, 6 runs (91 atoms): 893 to 1,368 s each on 4 vCPUs (AMD EPYC, Intel Xeon).", "r²SCAN relaxation of the glass in the DFT code, 6 runs (91 atoms): 183 to 804 s each on 16 vCPUs (AMD EPYC, Intel Xeon).", "levels of the glass in the DFT code, once with HSE06 and twice with dielectric-dependent PBE0, 6 runs (91 atoms): 216 to 385 s each on 16 vCPUs (AMD EPYC).", "melt and quench of the insulator on the channel with PET-MAD, 10 runs (271 atoms): 1,094 to 1,405 s each on 16 vCPUs (AMD EPYC).", "r²SCAN relaxation of the stack in the DFT code, 10 runs (367 atoms): 263 to 639 s each on 16 vCPUs (AMD EPYC, Intel Xeon)."]}